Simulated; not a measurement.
{"formula": "Ba2Br3Cl", "space_group": "P-4m2", "property": "Bader charges", "method": {"name": "r²SCAN+rVV10, with Bader's analysis of the density", "program": "our DFT code", "known_error": "In our tests on over 100 crystals, our DFT code's and VASP's mean charges of an element differed by 0.01 e in the median, and by about 0.3 e at most, in perchlorates, where our DFT code's match a calculation with all the electrons."}, "notes": ["A Bader charge is not an oxidation state: in a salt it's usually smaller, and in an alloy it also counts how the atoms share the space.", "Our own script averages the atoms' charges, and gives any maximum of the density on a bond between two like atoms of a non-metal or metalloid to those atoms.", "The remaining notes are on the crystal's structure and ground state.", "The gap of a halide in r²SCAN+rVV10 is typically 25 to 35% too narrow, by our tests."], "values": {"mean_charges_e": {"Ba": 1.6, "Br": -0.79, "Cl": -0.83}, "mean_basin_volumes_Å3": {"Ba": 27.4, "Br": 39.3, "Cl": 34.9}}, "structure": {"cell": {"a": 5.357, "c": 7.577}, "sites": [["Ba", "2g", 0, 0.5, 0.2562], ["Br", "1a", 0, 0, 0], ["Br", "1b", 0.5, 0.5, 0], ["Br", "1c", 0.5, 0.5, 0.5], ["Cl", "1d", 0, 0, 0.5]], "relaxed_in": "r²SCAN+rVV10", "starting_structure": "a calculated one from the Open Quantum Materials Database"}, "ground_state": {"method": "r²SCAN+rVV10", "program": "our DFT code", "energy_above_hull_meV_per_atom": 49, "magnetic_order": "none"}, "notes_on_the_results": {"notes": ["The basins leave out 4% of the cell, where the density is under 0.001 electrons per bohr³."]}, "run_times": {"this_property": ["Our DFT code, r²SCAN+rVV10 single point with Bader charges (6 atoms, 245 k-points): 16 s on 4 vCPUs (Intel Xeon)."]}}